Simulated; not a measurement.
{"formula": "Sc2PtB6", "space_group": "Pbam", "property": "optical response and colour of a metal", "method": {"name": "r²SCAN", "program": "dft", "known_error": "In our tests on 21 metals, its reflectance near 633 nm missed the measured one by 4 percentage points in the median, but by 19 to 28 in copper, TiN and AuAl₂, and in an earlier test by 38 in VN."}, "notes": ["The spectrum is that of independent particles, without local fields or spin–orbit coupling. The free electrons' damping isn't calculated, but taken as 0.1 eV. The transitions between bands are smeared by 0.1 eV, and their lifetimes, which would smooth peaks and dips, are left out.", "A reflectance is a flat surface's at normal incidence, and the colour is that of its mirror reflection in daylight. They and ε are means over polarisations. The film is free-standing and has that mean ε, and the sunlight is AM1.5G. The sphere is far smaller than the wavelength, and a value for a range is a mean over photon energy.", "The lowest plasmon is taken as the first energy at which ε₁ rises through zero with an ε₂ under 2, or under 5 if that zero is sharp. The strongest peak of energy loss can lie far higher. Over 8 eV ε₁ often grazes zero, so the plasmon can be many eV wide, and another zero could have counted. Its energy hasn't been tested against measurement."], "structure": {"cell": {"a": 8.959, "b": 11.251, "c": 3.489}, "sites": [["Sc", "4g", 0.0536, 0.1258, 0], ["Sc", "4g", 0.1773, 0.415, 0], ["Pt", "4g", 0.1441, 0.6816, 0], ["B", "4h", 0.0191, 0.2879, 0.5], ["B", "4h", 0.0532, 0.5627, 0.5], ["B", "4h", 0.1018, 0.9732, 0.5], ["B", "4h", 0.1359, 0.8214, 0.5], ["B", "4h", 0.2, 0.2412, 0.5], ["B", "4h", 0.2472, 0.0769, 0.5]], "relaxed_in": "r²SCAN", "starting_structure": "a calculated one from the Open Quantum Materials Database"}, "values": {"unscreened_plasma_energy_of_free_electrons_eV": 2.29, "least_unscreened_plasma_energy_over_polarisations_eV": 2.09, "polarisation_of_plasmon_and_onset": "along c", "lowest_plasmon_eV": 20.71, "interband_onset_eV": null, "reflectance_percent": {"450 nm": 43, "550 nm": 44, "633 nm": 42, "650 nm": 42}, "permittivity_at_633_nm": {"ε1": 5.8, "ε2": 13}, "interband_ε2": {"0.5 eV": 85, "0.75 eV": 52, "1 eV": 30, "1.25 eV": 18, "1.5 eV": 13, "2 eV": 13, "3 eV": 12, "5 eV": 8.0}, "colour_CIELAB": {"L*": 72, "a*": -2, "b*": 0, "C*": 2}, "sunlight_absorbed_by_an_opaque_piece_percent": 49, "daylight_through_a_10_nm_film_percent": 30, "width_of_hyperbolic_range_eV": 0.0, "absorption_of_a_small_sphere_in_water_um2_per_um3": {"400 to 700 nm": 14, "700 to 1350 nm": 8.0}, "mean_interband_ε2_from_800_to_2500_nm": 35}, "ground_state": {"method": "r²SCAN", "program": "dft", "energy_above_hull_meV_per_atom": 14, "magnetic_order": "none"}, "notes_on_the_results": {"notes": ["The free electrons' plasma energy is 2.29 eV (2.1 along a, 2.1 along b and 2.6 along c). The plasmon is given for light polarised along c, where the crystal conducts best. That polarisation's ε₁ first rises through zero at 0.23 eV, but with an ε₂ of 178 that is too damped to count as a plasmon. The lowest zero that is sharp, or has little loss, is the plasmon at 20.71 eV.", "For light polarised along c, the ε₂ of the transitions between bands is already over 1 at 0.3 eV, the lowest energy that is looked at, so no onset is given. A clear window, in which it stays under 1 just above the plasmon, is looked for only where the plasmon lies under 5 eV.", "At 633 nm, depending on the polarisation, it reflects 39% along a, 41% along b and 45% along c, a contrast of 7 points by the unrounded values.", "The absorption of a small sphere of it in water has no strong, clear peak between 0.5 and 5 eV, but rises to 45 μm² per μm³ by 5 eV. The sphere's plasmon needs ε₁ near −3.5 and a small ε₂.", "From 4.83 eV to 5.51 eV, ε₁ is negative for one polarisation and positive for another, and that is the widest of several such stretches. But to count as hyperbolic it has to be larger in size than ε₂ in both, and no such range is 0.05 eV wide. Within that stretch it comes nearest at 5.36 eV, where ε is 2.7 + 7.0i along a, 1.9 + 6.9i along b and −0.69 + 8.8i along c."]}, "run_times": {"this_property": ["r²SCAN single point with independent-particle optics (36 atoms, 180 k-points, 90-point k-mesh for the optics, 298 bands, k·p interpolation between the k-points): 1.7 min on 16 vCPUs (AMD EPYC)."]}}